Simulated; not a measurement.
{"formula": "Na3ErCl6", "space_group": "P2_1/c", "property": "effective masses", "method": {"name": "r²SCAN+rVV10 without spin–orbit coupling or phonons, as the bare bands' conductivity masses, averaged over each edge's carriers at 300 K", "program": "Our DFT code and BoltzTraP2 26.3.1"}, "notes": ["A carrier's mass is the harmonic mean over directions.", "The distance to the next band is the least at one k-point, among the states within 0.1 eV of the edge.", "Real 4f levels, which are left out, can lie within the gap, and then take the place of a band edge.", "The remaining notes are on the crystal's structure and ground state.", "Only estimates put some other structures of this formula higher, so one may still be lower. They rest partly on a stored DFT result in VASP's r²SCAN+rVV10, shifted by a fit to the scale of our DFT code's r²SCAN+rVV10, and partly on a structure that a learned potential relaxed, and DFT didn't.", "Er is calculated as trivalent, with its 4f electrons held in the core, so their moment and levels are left out. Its PAW file is pslibrary's, regenerated with an added f projector that was set by agreement with VASP.", "The gap in r²SCAN+rVV10 is usually too narrow, but the 4f levels that are left out, above all Pr's and Tb's, can really lie inside a wide gap, and make the real one narrower still."], "caution": "Some of these results are doubtful; see the notes after them.", "values": {"electron_mass_mₑ": 6.3, "electron_masses_by_direction_mₑ": {"at 14° from [10−1]": 4.0, "at 22° from [101]": 8.0, "along b": 9.8}, "electron_density_of_states_mass_mₑ": 11, "effective_density_of_conduction_states_at_300_K_per_cm3": 9e+20, "conduction_bottom_at": "Γ", "distance_to_the_next_conduction_band_eV": 0.0, "hole_mass_mₑ": 3.9, "hole_masses_by_direction_mₑ": {"at 5° from the normal to the ab plane": 1.9, "at 5° from a": 8.0, "along b": 10}, "hole_density_of_states_mass_mₑ": 4.6, "effective_density_of_valence_states_at_300_K_per_cm3": 2.5e+20, "valence_top_at": "Γ", "distance_to_the_next_valence_band_eV": 0.0}, "structure": {"cell": {"a": 6.677, "b": 7.204, "c": 11.895, "beta": 123}, "sites": [["Na", "2a", 0, 0, 0], ["Na", "4e", 0.2083, 0.0887, 0.7428], ["Er", "2d", 0.5, 0, 0.5], ["Cl", "4e", 0.114, 0.1796, 0.4317], ["Cl", "4e", 0.254, 0.6934, 0.4217], ["Cl", "4e", 0.4051, 0.0604, 0.2589]], "relaxed_in": "r²SCAN+rVV10", "starting_structure": "a measured one from the Crystallography Open Database"}, "ground_state": {"method": "r²SCAN+rVV10", "program": "our DFT code", "energy_above_hull_meV_per_atom": 0, "magnetic_order_without_4f_moments": "none"}, "notes_on_the_results": {"on_the_method": {"known_error": "We have no test on bands as narrow as its electrons' and holes', whose masses depend strongly on the functional, and whose real carriers often hop as small polarons."}}, "run_times": {"this_property": ["Our DFT code, r²SCAN+rVV10 single point with band energies, 5 runs (20 atoms, 24 k-points): from 10 s (bands at 39 k-points) to 42 s (bands at 320 k-points) on 16 vCPUs (AMD EPYC), summing to 2.2 min.", "BoltzTraP2, band interpolation and Boltzmann transport (20 atoms, 19 bands, 439 irreducible k-points): 9 s on 4 vCPUs (AMD EPYC).", "Together these used 36 vCPU-minutes."]}}